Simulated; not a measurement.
{"formula": "NdCo2As2", "space_group": "I4/mmm", "property": "magnetic ground state among collinear orders", "method": {"name": "r²SCAN", "program": "our DFT code", "known_error": "On metals of V to Ni other than oxides and halides in our tests, it told rightly whether a magnet has a net moment or is an antiferromagnet in 82 of 96, made strong magnets' net moments 14% too large on average, and gave moments to 13 of 22 that have no magnetic order. Its competing phases and elements may have used one too. Put on one zero, their energies agreed within 0.13 meV per atom in nine of ten, but about one magnetic run in fifty ended in another state."}, "notes": ["The moments are spins alone, and a site's is that within a sphere whose radius is about 0.4 of its atom's shortest bond.", "The polarisation is averaged over about 0.1 eV.", "Moments that are too large can reverse the polarisation's sign, as they do in iron.", "Nd is calculated as trivalent, with its 4f electrons held in the core, so their moment and levels are left out. Its PAW file is pslibrary's, regenerated with an added f projector that was set by agreement with VASP.", "r²SCAN puts the magnetic metals Cr, Fe and Co too low in energy beside many of their compounds, so one that has been made can seem unstable, most of all where that element is among its competing phases.", "In our tests r²SCAN made most magnetic metals' net moments too large, a few by over half. A weak moment can be several times too large, and even a large one may not be real."], "caution": "Some of these results are doubtful; see the notes after them.", "structure": {"cell": {"a": 4.041, "c": 10.109}, "sites": [["Nd", "2a", 0, 0, 0], ["Co", "4d", 0, 0.5, 0.25], ["As", "4e", 0, 0, 0.3635]], "relaxed_in": "r²SCAN", "starting_structure": "a calculated one from the Materials Project"}, "values": {"magnetic_order_without_4f_moments": "ferromagnetic", "kind_of_order_is_decided_in_this_method": false, "net_moment_without_4f_moments_μB_per_formula_unit": 1.86, "magnetisation_without_4f_moments_T": 0.26, "site_moments_without_4f_moments_μB": {"Co": 0.98}, "spin_polarisation_at_fermi_level_percent_without_4f_moments": 2, "list_of_orders": [{"order": "parallel spins", "energy_meV_per_magnetic_atom": 0}, {"order": "spins opposed in none of the Co–Co pairs at 2.86 Å and all at 5.05 Å", "energy_meV_per_magnetic_atom": 1.0}, {"order": "spins opposed in 1/4 of the Co–Co pairs at 2.86 Å and none at 5.05 Å", "energy_meV_per_magnetic_atom": 40}, {"order": "spins opposed in half of the Co–Co pairs at 2.86 Å and half at 5.05 Å", "energy_meV_per_magnetic_atom": 90}, {"order": "spins opposed in all of the Co–Co pairs at 2.86 Å and none at 5.05 Å (0.7 μB on Co)", "energy_meV_per_magnetic_atom": 196}]}, "ground_state": {"method": "r²SCAN", "program": "our DFT code", "energy_above_hull_meV_per_atom": 65}, "notes_on_the_results": {"notes": ["By their coarse meshes of k-points, the list's energies can be several meV off.", "Learned potentials relaxed some other structures of this formula and put them higher, and DFT didn't calculate them, so one may still be lower.", "The magnetic order is undecided, since the lowest states are too close to rank with confidence. One of them has opposed spins and no net moment, and the values are for another.", "This is the lowest state found from ten collinear starts. The list's distances and energies, per Co, are from rougher runs with fewer k-points, on the structure relaxed from parallel spins. With the two compared states relaxed and with the full k-points, the best other state lies within 0.1 meV per Co of it. The list leaves out further states, from +98 up."]}}